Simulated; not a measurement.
{"formula": "RhPt3", "space_group": "I4/mmm", "property": "relaxed structure and formation energy", "method": {"name": "r²SCAN", "program": "dft", "known_error": "On alloys and other crystals with few anions or none in our tests, it missed measured formation enthalpies by 0.05 eV per atom and volumes by 1.5% on average. Its competing phases and elements may have used any of our builds. Put on one zero, their energies agreed within 0.13 meV per atom in nine of ten, but about one magnetic run in fifty ended in another state."}, "notes": ["A learned potential took the relaxation's first steps, and DFT finished it. No distortion of lower symmetry was looked for, except any that an order of spins or orbitals brings, so the crystal may be unstable against one.", "The values with spin–orbit coupling rest on a further run, with no atom moved and the spins started along c. All the others leave it out.", "The hull is built from a list of measured and predicted phases of these elements, in the same method. Most of those were relaxed by a learned potential and then loosely by DFT, which in a few left the potential's cell as it was.", "In our tests the cohesive energies of 22 transition metals missed by 0.4 eV per atom on average, and a compound carries its elements' errors in proportion.", "The states at the Fermi level are averaged over about 0.1 eV.", "A label such as Pt1 counts that element's sites, in the structure's order.", "The formation energy is relative to fcc Rh and fcc Pt.", "The relaxed crystal is itself among the listed phases, one from the Materials Project.", "The magnetic orders were compared without spin–orbit coupling, which is strong on Rh, and can change which is lowest.", "r²SCAN can give a metal moments that are too large, or that the real one lacks, and can choose the wrong order."], "caution": "Some of these results are doubtful; see the notes after them.", "structure": {"cell": {"a": 3.906, "c": 7.855}, "sites": [["Rh", "2a", 0, 0, 0], ["Pt", "2b", 0, 0, 0.5], ["Pt", "4d", 0, 0.5, 0.25]], "relaxed_in": "r²SCAN", "before_relaxation": {"source": "a calculated one from the Materials Project", "space_group": "I4/mmm", "cell": {"a": 3.912, "c": 7.857}, "sites": [["Rh", "2a", 0, 0, 0], ["Pt", "2b", 0, 0, 0.5], ["Pt", "4d", 0, 0.5, 0.25]]}}, "values": {"formation_energy_eV_per_atom": -0.025, "energy_above_hull_meV_per_atom": 0, "cohesive_energy_eV_per_atom": 5.65, "band_gap_eV": 0.0, "states_at_fermi_level_per_eV_per_atom": 1.27, "unenhanced_sommerfeld_coefficient_mJ_per_K2_per_mol_of_atoms": 3.0, "density_g_per_cm3": 19.07, "volume_Å3_per_atom": 14.98, "magnetic_order": "ferromagnetic", "kind_of_order_is_decided_in_this_method": true, "net_moment_μB_per_formula_unit": 2.05, "formation_energy_with_spin_orbit_eV_per_atom": -0.028, "band_gap_with_spin_orbit_eV": 0.0, "states_at_fermi_level_with_spin_orbit_per_eV_per_atom": 1.3, "dimensions_of_bonding": 3, "is_polar": false, "nearest_neighbours_Å": {"Pt–Pt": 2.76, "Rh–Pt": 2.76}, "neighbours": {"Rh": "12 Pt (4 at 2.76 and 8 at 2.77 Å) [cuboctahedron]", "Pt1": "4 Rh at 2.76 Å and 8 Pt at 2.77 Å [cuboctahedron]", "Pt2": "8 Pt (4 at 2.76 and 4 at 2.77 Å) and 4 Rh at 2.77 Å [cuboctahedron]"}, "shortest_distances_of_other_pairs_Å": {"Rh–Rh": 3.91}, "lowest_mixture_of_other_formulas": [{"formula": "RhPt4", "space_group": "I4/m", "share_of_atoms": 0.625, "formation_energy_eV_per_atom": -0.02, "structure_is_from": "Alexandria"}, {"formula": "RhPt2", "space_group": "Immm", "share_of_atoms": 0.375, "formation_energy_eV_per_atom": -0.028, "structure_is_from": "Alexandria"}], "energy_above_that_mixture_meV_per_atom": -2}, "notes_on_the_results": {"notes": ["Another structure of this formula, one from the Materials Project in space group Pm-3m, lies 10 meV per atom above the crystal.", "Not all of this formula's structures in our list were calculated, and another may lie nearer to the crystal in energy than the one that is 10 meV per atom higher."]}, "run_times": {"relaxation_and_ground_state": ["r²SCAN single point, 8 runs: from 6 s (4 atoms, 128 k-points, spin-polarised) to 20 s (8 atoms, 400 k-points, spin-polarised, light settings) on 4 vCPUs (AMD EPYC), summing to 83 s.", "r²SCAN single point (16 atoms, 256 k-points, spin-polarised, light settings): 20 s on 16 vCPUs (AMD EPYC).", "r²SCAN relaxation, 3 runs (4 atoms, 600 k-points): from 6 s (5 steps) to 10 s (spin-polarised, 4 steps) on 4 vCPUs (AMD EPYC), summing to 26 s.", "r²SCAN relaxation, 2 runs (4 atoms, 3,456 k-points, 5 steps): 10 s and 14 s (spin-polarised) on 16 vCPUs (AMD EPYC).", "r²SCAN single point, 3 runs (spin-polarised, light settings): from 16 s (4 atoms, 800 k-points) to 78 s (8 atoms, 432 k-points) on 4 vCPUs (AMD EPYC), summing to 1.9 min.", "r²SCAN single point, 3 runs (8 atoms, spin-polarised, light settings): from 30 s to 31 s (both of those: 500 k-points) on 16 vCPUs (AMD EPYC), summing to 91 s.", "r²SCAN single point with band energies (4 atoms, 3,456 k-points, bands at 301 k-points, spin-polarised): 12 s on 16 vCPUs (AMD EPYC).", "r²SCAN single point with density of states (4 atoms, 15×15×15 k-mesh, spin-polarised): 9 s on 16 vCPUs (AMD EPYC).", "r²SCAN+SOC single point with density of states (4 atoms, 15×15×15 k-mesh): 81 s on 16 vCPUs (AMD EPYC).", "Together these used 78 vCPU-minutes."]}}